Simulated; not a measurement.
{"series": "Co(CH3N(CH3)CH2CHN(CH3)CH3)Cl2* → CoCl2* + CH3N(CH3)CH2CHN(CH3)CH3*, on the clean faces of conductors", "what_changes": "the face", "about": "These values are gathered from the members' own records, and the series may have further members that aren't given here. A pair of members is compared in the methods that have both. The methods disagree on it if two put it in opposite orders, each by more than any stated margin, and it's otherwise too close to tell if one is within that margin. Signs are counted likewise. A percentage is null where the mean size is within the margin. Agreement between methods doesn't show that they're right.", "quantities": [{"quantity": "the reaction's energy, in eV", "methods_and_checks": ["Plane-wave PAW DFT. rev-vdW-DF2 made the structures and vibrations, from starts that learned potentials proposed, and r²SCAN+rVV10, optB88-vdW and RPBE are single points on those structures. optB88-vdW is close kin to rev-vdW-DF2, so their agreement shows little, and RPBE has no dispersion, so it binds large fragments too weakly. A star marks what is adsorbed. Each fragment is alone in its cell on a clean face, where a film that grows is crowded and rough. Energies are electronic, with no zero-point energy unless they say so. Against 9 binding energies of H, O and small molecules on Ru, Rh and Ir, derived from measurements, the mean absolute error was 0.33 eV (29% of the mean size) in rev-vdW-DF2, 0.49 (43%) in r²SCAN+rVV10, 0.33 (29%) in optB88-vdW and 0.29 (25%) in RPBE. In rev-vdW-DF2, all of them were too strong. RPBE's error is mostly that of NH₃ and two alkanes, which it binds too weakly or not at all. In rev-vdW-DF2, 7 differences between them of over 0.2 eV (0.61 on average) were 25% off, and 100% had the right sign. So rev-vdW-DF2 missed our pass mark (0.2 eV and 25%, with differences under 50% off and 85% right in sign). Trends between faces are barely tested. No measured case had a halogen, a precursor or a large ligand, or was on Mo or a compound. In all 26 whole reactions that were checked against tabulated enthalpies (of metal halides, carbonyls and RuO₄), all four methods put the way from the gaseous precursor to the film too far uphill, by a mean 1.6 to 1.9 eV a molecule (47% to 57% of the mean size). Their spread doesn't show this error, and how it's shared among the steps is unknown."], "members": [{"member": "Co(0001)", "rev-vdW-DF2": -0.16, "r²SCAN+rVV10": 0.01, "optB88-vdW": -0.09}, {"member": "CoAl(110)", "note": "Co(CH3N(CH3)CH2CHN(CH3)CH3)Cl2* has a moment, but r²SCAN+rVV10 would make the whole slab a magnet. So that method ran without spin, and its energy includes rev-vdW-DF2's change with spin, of -0.55 eV. CoCl2* has a moment, but r²SCAN+rVV10 would make the whole slab a magnet. So that method ran without spin, and its energy includes rev-vdW-DF2's change with spin, of -0.02 eV.", "rev-vdW-DF2": -0.15, "optB88-vdW": -0.07, "RPBE": 0.08}, {"member": "CoSi₂(110)", "rev-vdW-DF2": -0.81, "r²SCAN+rVV10": -0.76, "optB88-vdW": -0.79, "RPBE": -0.96}, {"member": "CoSi₂(111)", "note": "Co(CH3N(CH3)CH2CHN(CH3)CH3)Cl2* is 0.41 eV higher in rev-vdW-DF2 in the lowest pose found with no bond past the usual limit.", "rev-vdW-DF2": -0.46, "r²SCAN+rVV10": -0.54, "optB88-vdW": -0.35, "RPBE": -0.46}]}, {"quantity": "the barrier, as the rise from the reactants to the highest of them, the top and the products, in eV", "methods_and_checks": ["Plane-wave PAW DFT. rev-vdW-DF2 made the structures and vibrations, from starts that learned potentials proposed, and r²SCAN+rVV10, optB88-vdW and RPBE are single points on those structures. optB88-vdW is close kin to rev-vdW-DF2, so their agreement shows little, and RPBE has no dispersion, so it binds large fragments too weakly. A star marks what is adsorbed. Each fragment is alone in its cell on a clean face, where a film that grows is crowded and rough. Energies are electronic, with no zero-point energy unless they say so. Against 15 barriers of small molecules on Ru, Rh, Ir and NiAl, derived from measurements (three are those of functionals that match molecular beams, one of them RPBE), the mean absolute error was 0.41 eV (46% of the mean size) in rev-vdW-DF2, 0.50 (55%) in r²SCAN+rVV10, 0.35 (39%) in optB88-vdW and 0.16 (18%) in RPBE. On average rev-vdW-DF2 put the 7 from the gas 0.56 eV (77%) too low, the 5 splittings on the surface 0.29 eV (31%) too low and the 3 recombinations 0.28 eV (22%) too high. In rev-vdW-DF2, 29 differences between them of over 0.2 eV (0.87 on average) were 58% off, and 86% had the right sign. So rev-vdW-DF2 missed our pass mark (0.2 eV and 25%, with differences under 50% off and 85% right in sign). RPBE met it. Trends between faces are barely tested. No measured case had a halogen, a precursor or a large ligand, or was on Mo or a silicide. In all 26 whole reactions that were checked against tabulated enthalpies (of metal halides, carbonyls and RuO₄), all four methods put the way from the gaseous precursor to the film too far uphill, by a mean 1.6 to 1.9 eV a molecule (47% to 57% of the mean size). Their spread doesn't show this error, and how it's shared among the steps is unknown."], "members": [{"member": "Co(0001)", "rev-vdW-DF2": 0.35, "r²SCAN+rVV10": 0.52, "optB88-vdW": 0.36, "RPBE": 0.32}, {"member": "CoAl(110)", "note": "Co(CH3N(CH3)CH2CHN(CH3)CH3)Cl2* has a moment, but r²SCAN+rVV10 would make the whole slab a magnet. So that method ran without spin, and its energy includes rev-vdW-DF2's change with spin, of -0.55 eV. CoCl2* has a moment, but r²SCAN+rVV10 would make the whole slab a magnet. So that method ran without spin, and its energy includes rev-vdW-DF2's change with spin, of -0.02 eV. The top has a moment, but r²SCAN+rVV10 would make the whole slab a magnet. So that method ran without spin, and its energy includes rev-vdW-DF2's change with spin, of -0.21 eV. The top has a moment in RPBE that differs from rev-vdW-DF2's by over 2 μB, so that energy may include the slab's own magnetism. ", "rev-vdW-DF2": 1.03, "optB88-vdW": 1.07, "RPBE": 1.35}, {"member": "CoSi₂(110)", "rev-vdW-DF2": 0.44, "r²SCAN+rVV10": 0.45, "optB88-vdW": 0.44, "RPBE": 0.25}, {"member": "CoSi₂(111)", "note": "The Co–N distance is already 2.33 Å in the minimum before this saddle, as such a bond is stretched in the reactant too. Co(CH3N(CH3)CH2CHN(CH3)CH3)Cl2* is 0.41 eV higher in rev-vdW-DF2 in the lowest pose found with no bond past the usual limit.", "rev-vdW-DF2": 0.18, "r²SCAN+rVV10": 0.34, "optB88-vdW": 0.18, "RPBE": 0.0}]}]}